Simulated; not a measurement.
{"formula": "CuCdF4", "space_group": "I4/mcm", "property": "effective masses", "method": {"name": "r²SCAN without spin–orbit coupling or phonons, as the bare bands' conductivity masses, averaged over each edge's carriers at 300 K", "program": "The DFT code and BoltzTraP2 26.3.1", "known_error": "We have no test on magnets or on bands as narrow as its electrons' and holes', whose masses depend strongly on the functional, and whose real carriers often hop as small polarons."}, "notes": ["A carrier's mass is the harmonic mean over directions.", "The distance to the next band is the least at one k-point, among the states within 0.1 eV of the edge.", "The moments are held in their order, which a real crystal may have lost at 300 K. Another order, even of nearly the same energy, can halve or double a heavy mass.", "Values are capped at 50 mₑ. A heavier mass is only rough, and the interpolation's noise can make it far too light.", "The remaining notes are on the crystal's structure and ground state.", "r²SCAN can choose the wrong magnetic order, or give one to a crystal that really has none."], "caution": "Some of these results are doubtful; see the notes after them.", "structure": {"cell": {"a": 5.333, "c": 10.272}, "sites": [["Cu", "4d", 0, 0.5, 0], ["Cd", "4a", 0, 0, 0.25], ["F", "16l", 0.1815, 0.6815, 0.1277]], "relaxed_in": "r²SCAN", "starting_structure": "a measured one from the Crystallography Open Database"}, "values": {"electron_mass_mₑ": 45, "electron_masses_by_direction_mₑ": {"in the ab plane": 41, "along c": "over 50"}, "electron_density_of_states_mass_mₑ": 33, "effective_density_of_conduction_states_at_300_K_per_cm3": 4.8e+21, "distance_to_the_next_conduction_band_of_its_spin_eV": 0.0, "hole_mass_mₑ": 37, "hole_masses_by_direction_mₑ": {"in the ab plane": 25, "along c": "over 50"}, "hole_density_of_states_mass_mₑ": 18, "effective_density_of_valence_states_at_300_K_per_cm3": 1.9e+21, "distance_to_the_next_valence_band_of_its_spin_eV": 0.0}, "ground_state": {"method": "r²SCAN", "program": "dft", "energy_above_hull_meV_per_atom": 0, "magnetic_order": "antiferromagnetic"}, "notes_on_the_results": {"notes": ["Electrons: 41.4 mₑ in the ab plane and 56 along c, with a harmonic mean of 45.2. Their density-of-states mass, with all bands and valleys, is 33.0 mₑ. At the edge's own wavevector, the next band of its spin lies 0.03 eV higher. Among the states within 0.1 eV of the edge, that vertical distance falls to zero.", "Holes: 25.4 mₑ in the ab plane and 360 along c, with a harmonic mean of 36.7. Their density-of-states mass, with all bands and valleys, is 17.7 mₑ. At the edge's own wavevector, the next band of its spin lies 0.06 eV lower. Among the states within 0.1 eV of the edge, that vertical distance falls to zero.", "The gap of these bands, 2.26 eV, is well under HSE06's, 5.46, but HSE06 can overstate the gaps of such compounds, so either may be the nearer.", "The magnetic cell is twice as large as the crystal's primitive cell. That folds the bands, so the next band can be the same one, brought from another wavevector.", "The remaining notes are on the crystal's structure and ground state.", "Without a U, the gap in r²SCAN of a compound with moments on an open d shell can be several times too narrow."]}, "run_times": {"this_property": ["r²SCAN single point with band energies, 5 runs (24 atoms, 128 k-points, spin-polarised): from 10 s (bands at 2 k-points) to 59 s (bands at 320 k-points) on 16 vCPUs (AMD EPYC), summing to 2.5 min.", "BoltzTraP2, band interpolation and Boltzmann transport (24 atoms, 16 bands, 41 irreducible k-points): 6 s on 4 vCPUs (AMD EPYC).", "Together these used 40 vCPU-minutes."]}}